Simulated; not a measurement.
{"formula": "Ni3TeO6", "space_group": "R3", "property": "sound speeds, the Debye temperature, and rough estimates of the thermal conductivity", "method": {"name": "Christoffel's equation for sound, starting from the crystal as relaxed in r²SCAN+D4", "program": "dft", "run_in": "r²SCAN+D4", "by_quantity": ["Debye temperature, longitudinal speed of sound, transverse speed of sound: r²SCAN+D4, from the elastic constants"], "in_general": "The elastic constants, from strained cells in the ground state's own method, give the speeds and the Debye temperature. Cahill's model gives the conductivity of a glass, and Slack's formula a rough one for the crystal, with no scattering calculated and the anharmonicity guessed from Poisson's ratio. In our test on 51 measured crystals, with r²SCAN's elastic constants, Slack's was typically off by a factor of 2.6, either way. The ground state's own program gives the stresses. Our own scripts fit the elastic constants to them, and apply the published formulas."}, "values": {"longitudinal_sound_speed_of_a_polycrystal_in_km/s": 6.9, "shear_sound_speed_of_a_polycrystal_in_km/s": 3.67, "Debye_mean_of_the_sound_speeds_in_km/s": 4.1, "highest_sound_speed_in_any_direction_in_km/s": 7.06, "lowest_sound_speed_in_any_direction_in_km/s": 3.63, "acoustic_impedance_of_a_polycrystal_in_MRayl": 44.6, "Debye_temperature_from_the_elastic_constants_in_K": 562, "least_lattice_thermal_conductivity_at_300_K_by_Cahill's_model_in_W/(m_K)": 1.34, "lattice_thermal_conductivity_at_300_K_by_Slack's_formula_in_W/(m_K)": 10.8}, "structure": {"cell": {"a": 5.089, "c": 13.719}, "sites": [["Ni", "3a", 0, 0, 0], ["Ni", "3a", 0, 0, 0.202], ["Ni", "3a", 0, 0, 0.4935], ["Te", "3a", 0, 0, 0.6942], ["O", "9b", 0.0305, 0.6885, 0.7641], ["O", "9b", 0.038, 0.3692, 0.2686]], "relaxed_in": "r²SCAN+D4", "starting_structure": "a measured one from the Crystallography Open Database"}, "notes_on_the_results": {"notes": ["Sound, from the elastic constants by the DFT code's r²SCAN+D4: in a polycrystal 6.90 km/s lengthwise and 3.67 in shear, from a bulk modulus of 191 GPa, a shear modulus of 87.3 GPa and a density of 6.47 g/cm³. Its acoustic impedance is 44.6 MRayl.", "The three waves' speeds in km/s are 7.06, 3.72 and 3.65 along a; 6.55, 3.70 and 3.70 along c. Over all directions they range from 3.63 to 7.06.", "Debye temperature: 562 K, from a mean speed of 4.10 km/s, which is over the single crystal's directions and weights the slowest waves most.", "Cahill's model gives 1.34 W/(m K) at 300 K for the conductivity that its lattice would have as a glass, which is roughly the least that it could have.", "Slack's formula gives 11 W/(m K) at 300 K, for 10 atoms in the primitive cell and a Grüneisen parameter of 1.78, which is only guessed from Poisson's ratio, 0.30. No scattering of phonons was calculated.", "A scan of these strained cells with the program dftd4 found no sharp step in D4."]}, "run_times": {"this_calculation": ["r²SCAN+D4 relaxation in a fixed cell for the elastic constants, 5 runs (20 atoms, 108 k-points, spin-polarised): from 17 s (3 steps) to 35 s (4 steps) on 16 vCPUs (AMD EPYC), summing to 2.5 min.", "dftd4, D4 dispersion coefficients under strain (20 atoms): 2 s on 4 vCPUs (AMD EPYC).", "Together these used 40 vCPU-minutes."]}}